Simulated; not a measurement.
{"formula": "SrTiN2", "space_group": "P4/nmm", "property": "point defect", "of": {"defect": "Nb on Ti's site"}, "method": {"name": "DD-RSH-CAM supercell at one k-point, with the atoms held where r²SCAN left them after a search in PBEsol, and corrected for its size", "program": "VASP 6.6.1, with our DFT code for the band gap and the permittivities, and pydefect 0.10.1 for the correction", "known_error": "Seventeen donors' levels were 0.19 eV from measured ones on average, but the six deeper than 0.1 eV were 0.4 off and the worst 1.7."}, "notes": ["Charges from +1 to −1 were calculated, in a supercell of 64 atoms whose images lie 10.9 Å apart. There, at one mean-value k-point, away from Γ, VASP relaxed ten defect structures with PBEsol, and then, with r²SCAN, the best at each charge that the defect held. A relaxation stops, often at its first step in the second functional, once it is predicted to gain under 4 meV more in the first or 8 meV in the second, and that gain is counted. One that runs out of steps may have up to 50 meV left. The size correction (after Kumagai and Oba) uses a static permittivity of 19 to 28 by axis.", "Only the nearest neighbours are listed, so longer bonds may be left out.", "A shallow level's depth isn't the hybrid's own, since the model takes its mass and permittivity from the study in r²SCAN.", "The remaining notes are on the crystal's structure and ground state.", "The gap in r²SCAN is typically 20 to 30% too narrow, by our tests."], "caution": "Some of these results are doubtful; see the notes after them.", "values": {"host_band_gap_eV": 2.34, "stable_charges": [1, 0], "further_charges_may_be_stable": true, "transition_levels": [{"charges": "+1/0", "above_valence_band_eV": 2.34, "below_conduction_band_eV": 0.0, "kind": "shallow donor"}]}, "structure": {"origin_choice": 2, "cell": {"a": 3.879, "c": 7.706}, "sites": [["Sr", "2c", 0.25, 0.25, 0.3382], ["Ti", "2c", 0.25, 0.25, 0.9133], ["N", "2a", 0.75, 0.25, 0], ["N", "2c", 0.25, 0.25, 0.6765]], "relaxed_in": "r²SCAN", "starting_structure": "a calculated one from the Materials Project"}, "ground_state": {"method": "r²SCAN", "program": "our DFT code", "energy_above_hull_meV_per_atom": 0, "magnetic_order": "none"}, "notes_on_the_results": {"notes": ["VASP then ran DD-RSH-CAM on two of the defect's structures and on the perfect cell, with the atoms held. Those are the states that were stable in r²SCAN or might become so, with any other spin that lay lowest in PBEsol but that neither of the two could hold, and the hybrid hasn't tested any other charge. The valence-band top is the perfect cell's highest level, moved by r²SCAN's step from its k-point to the true top, and the gap of 2.3 eV is DD-RSH-CAM's by our DFT code. DD-RSH-CAM's share of exact exchange falls from 100% at short range to 14% at long range, which is the inverse of the crystal's electronic permittivity, and is half way between at 0.3 Å. Where a band edge is made of d levels whose shell isn't full, DD-RSH-CAM's gap can be far too wide: by 1 to 3 eV in the monoxides from MnO to NiO (Liu et al., 2020, J. Phys.: Condens. Matter 32, 015502). In our tests it is 0.7 eV too wide in TiO₂, whose shell is empty, and in LiCoO₂, whose cobalt has no moment, it is 6.5 eV where HSE06 gives 4.2.", "As the Fermi level rises through the gap, the defect's charge goes from +1 to 0. (+1/0) is shallow: no deeper state of its electron was found, and a hydrogen-like model with a calculated band mass of 0.32 free-electron masses binds it by under 0.01 eV. No negative state was found to be stable in the gap.", "Counting from the valence-band top, the study from r²SCAN's energies, in HSE06's gap of 2.0 eV, has (+1/0) shallow, under 0.01 eV from the conduction-band bottom by a hydrogen-like model.", "At a charge of +1, it has 5 N at 1.87 to 2.08 Å, where Ti had 5 N at 1.82 to 2.05 Å.", "At a charge of 0, DD-RSH-CAM leaves a force of 1.0 eV/Å, net of any in the perfect cell, on an atom of a localised state that misses being stable by 0.07 eV, so that state might gain up to some tenths of an eV by relaxing.", "Where Nb has a partly filled d or f shell, its levels are less sure, since its structures and spins come from semilocal functionals, and a hybrid too can misplace such a shell. At a charge of −1 the extra electrons spread widely from each of the search's usual starting structures that settled in PBEsol, whose conduction band lies too low. So four distorted starting structures were relaxed again at a k-point where that band lies 0.54 eV higher. None gave a settled structure with those electrons localised in the gap. A DX centre isn't ruled out."]}, "run_times": {"this_property": ["Our DFT code, r²SCAN DFPT permittivity and Born charges with their ground state (8 atoms, 192 k-points, further k-points of its own for the field's response): 19 s on 16 vCPUs (AMD EPYC).", "Our DFT code, RPA@r²SCAN dielectric matrix at one q-point with its ground state (8 atoms, 4 k-points, 1,041 empty bands, 150 eV screening cutoff): 9 s on 16 vCPUs (AMD EPYC).", "Our DFT code, DD-RSH-CAM single point (8 atoms, 128 k-points): 23 s on 16 vCPUs (AMD EPYC).", "Our DFT code, DD-RSH-CAM's screened stand-in single point with band energies (8 atoms, 128 k-points, bands at 4 k-points): 55 s on 16 vCPUs (AMD EPYC).", "Our DFT code, r²SCAN single point (8 atoms, 72 k-points): 4 s on 4 vCPUs (AMD EPYC).", "Our DFT code, HSE06 single point with band energies (8 atoms, 128 k-points, bands at 4 k-points): 36 s on 16 vCPUs (Intel Xeon).", "Our DFT code, r²SCAN single point with band energies (8 atoms, 216 k-points, bands at 4 k-points): 6 s on 4 vCPUs (Intel Xeon 6975P-C).", "Our DFT code, r²SCAN DFPT Γ-point phonons, permittivity and Born charges with their ground state (8 atoms, 192 k-points, further k-points of its own for the field's response): 53 s on 4 vCPUs (Intel Xeon 6975P-C).", "pydefect, finite-size charge corrections, 11 runs: 2 to 4 s each on 4 vCPUs, summing to 26 s.", "Its runs, timed or not, include those on the perfect crystal, and the semilocal search for the defect's structures."]}}